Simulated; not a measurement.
{"formula": "CsErZnSe3", "space_group": "Cmcm", "property": "point defect", "of": {"defect": "Er on Cs's site"}, "method": {"name": "HSE06 supercell at one k-point, with the atoms held where r²SCAN+rVV10 left them after a search in PBEsol, and corrected for its size, with the 4f electrons of Er held in the core, as many as Er³⁺ has", "program": "VASP 6.6.1, with our DFT code for the band gap and the permittivities, and pydefect 0.10.1 for the correction", "known_error": "This sort of defect wasn't checked systematically, but donors' levels deeper than 0.1 eV were 0.3 eV from measured ones on average, and anion vacancies' 0.5 eV; any level at which the 4f shell of Er gains or loses an electron is missing, and so is any charge that needs one."}, "notes": ["Charges from +2 to −2 were calculated, in a supercell of 48 atoms whose images lie 10.0 Å apart. There, at one mean-value k-point, away from Γ, VASP relaxed 22 defect structures with PBEsol, and then, with r²SCAN+rVV10, the best at each charge that the defect held. A relaxation stops, often at its first step in the second functional, once it is predicted to gain under 4 meV more in the first or 8 meV in the second, and that gain is counted. One that runs out of steps may have up to 50 meV left. The size correction (after Kumagai and Oba) uses a static permittivity of 6.7 to 12.3 by axis.", "Only the nearest neighbours are listed, so longer bonds may be left out.", "The remaining notes are on the crystal's structure and ground state.", "Er is calculated as trivalent, with its 4f electrons held in the core, so their moment and levels are left out. Its PAW file is pslibrary's, regenerated with an added f projector that was set by agreement with VASP.", "The gap in r²SCAN+rVV10 is usually too narrow, but the 4f levels that are left out, above all Pr's and Tb's, can really lie inside a wide gap, and make the real one narrower still."], "caution": "Some of these results are doubtful; see the notes after them.", "values": {"host_band_gap_eV": 3.05, "stable_charges": [2, 0, -1, -2], "further_charges_may_be_stable": true, "transition_levels": [{"charges": "+2/0", "above_valence_band_eV": 2.24, "below_conduction_band_eV": 0.81}, {"charges": "0/-1", "above_valence_band_eV": 2.54, "below_conduction_band_eV": 0.5}, {"charges": "-1/-2", "above_valence_band_eV": 2.82, "below_conduction_band_eV": 0.22}]}, "structure": {"cell": {"a": 4.092, "b": 15.799, "c": 10.8}, "sites": [["Cs", "4c", 0, 0.2587, 0.25], ["Er", "4a", 0, 0, 0], ["Zn", "4c", 0, 0.5407, 0.25], ["Se", "4c", 0, 0.946, 0.25], ["Se", "8f", 0, 0.3817, 0.5564]], "relaxed_in": "r²SCAN+rVV10", "starting_structure": "a measured one from the Crystallography Open Database"}, "ground_state": {"method": "r²SCAN+rVV10", "program": "our DFT code", "energy_above_hull_meV_per_atom": 0, "magnetic_order_without_4f_moments": "none"}, "notes_on_the_results": {"notes": ["VASP then ran HSE06 on five of the defect's structures and on the perfect cell, with the atoms held. Those are the states that were stable in r²SCAN or might become so, and the hybrid hasn't tested any other charge. The valence-band top is the perfect cell's highest level, moved by r²SCAN's step from its k-point to the true top, and the gap of 3.0 eV is HSE06's by our DFT code. The 4f electrons of Er are held in the core, so any band edge, level or trapping that they would bring is left out.", "As the Fermi level rises through the gap, the defect's charge goes from +2 to 0, then −1, then −2. (+2/0) lies 2.24 eV above the valence-band top and 0.81 eV below the conduction-band bottom. It takes more than one electron at once, but there the charge +1 lies 0.03 eV higher, so near that a negative U isn't shown. (0/−1) lies 2.54 eV above the valence-band top and 0.50 eV below the conduction-band bottom. (−1/−2) lies 2.82 eV above the valence-band top and 0.22 eV below the conduction-band bottom.", "Counting from the valence-band top, the study from r²SCAN+rVV10's energies, in the same gap, has (+2/0) at 2.07 eV; (0/−1) at 2.38 eV; (−1/−2) at 2.70 eV.", "At a charge of +2, it has 5 Se at 2.80 to 2.93 Å and 2 Zn at 2.95 to 2.98 Å, where Cs had 8 Se at 3.60 to 3.84 Å, 2 Zn at 4.00 Å and 2 Cs at 4.09 Å (of which 2 Cs are now 4.42 to 4.55 Å away and 4 Se are now 5.01 to 5.19 Å away), and lies 1.8 Å off the site. At a charge of 0, it has 4 Se at 2.71 to 2.78 Å and 1 Zn at 4.08 Å, where Cs had 8 Se at 3.60 to 3.84 Å, 2 Zn at 4.00 Å and 2 Cs at 4.09 Å (of which 2 Cs are now 4.42 to 4.58 Å away, 1 Zn is now 4.41 Å away and 4 Se are now 3.90 to 5.14 Å away), and lies 1.5 Å off the site, and one Se atom has moved 1.2 Å towards the defect's site. At a charge of −1, with one unpaired electron and 64% of the atoms' spin on two Er and one Zn, it has 5 Se at 2.72 to 2.92 Å and 2 Zn at 3.20 to 3.52 Å, where Cs had 8 Se at 3.60 to 3.84 Å, 2 Zn at 4.00 Å and 2 Cs at 4.09 Å (of which 2 Cs are now 4.32 to 4.38 Å away and 3 Se are now 4.48 to 4.74 Å away), and lies 1.2 Å off the site, and one Se atom has moved 1.8 Å towards the defect's site. At a charge of −2, it has 5 Se at 2.66 to 2.91 Å and 2 Zn at 3.18 to 3.54 Å, where Cs had 8 Se at 3.60 to 3.84 Å, 2 Zn at 4.00 Å and 2 Cs at 4.09 Å (of which 2 Cs are now 4.33 Å away and 3 Se are now 4.56 to 4.85 Å away), and lies 1.2 Å off the site, and one Se atom has moved 1.9 Å towards the defect's site.", "That near the conduction-band bottom, and at so high a charge, (−1/−2) may not lie in the gap at all, given the error of the correction for the cell's size.", "HSE06 often makes so wide a gap too narrow, by a few tenths of an eV or, in the widest, by over 2 eV, so levels may lie further from one edge or both than is given, and one just inside the true gap may be missed."]}, "run_times": {"this_property": ["Our DFT code, r²SCAN single point, 2 runs (12 atoms): 16 s (48 k-points) and 25 s (120 k-points) on 4 vCPUs (Intel Xeon).", "Our DFT code, r²SCAN single point with band energies (12 atoms, 48 k-points, bands at 49 k-points): 9 s on 16 vCPUs (AMD EPYC).", "Our DFT code, r²SCAN single point with band energies (12 atoms, 48 k-points, bands at 8 k-points): 17 s on 4 vCPUs (Intel Xeon).", "Our DFT code, HSE06 single point with band energies (12 atoms, 48 k-points, bands at 1 k-point): 5.4 min on 16 vCPUs (Intel Xeon).", "Our DFT code, r²SCAN single point with band energies (12 atoms, 81 k-points, bands at 4 k-points): 59 s on 4 vCPUs (Intel Xeon).", "Our DFT code, r²SCAN DFPT Γ-point phonons, permittivity and Born charges with their ground state (12 atoms, 81 k-points, 768-point k-mesh for the field's response in a reduced basis): 32 min on 16 vCPUs (Intel Xeon).", "pydefect, finite-size charge corrections, 23 runs: 1 to 4 s each on 4 vCPUs (AMD EPYC), summing to 52 s.", "Its runs, timed or not, include those on the perfect crystal, and the semilocal search for the defect's structures."]}}